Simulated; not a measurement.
{"formula": "YNiZn11", "space_group": "C2/m", "property": "Bader charges", "method": {"name": "r²SCAN, with Bader's analysis of the density", "program": "our DFT code", "known_error": "In our tests on over 100 crystals, our DFT code's and VASP's mean charges of an element differed by 0.01 e in the median, and by about 0.3 e at most, in perchlorates, where our DFT code's match a calculation with all the electrons."}, "notes": ["Sites are numbered by element in the order of the structure's list, and are given only where an element's atoms differ by 0.05 e or more.", "A Bader charge is not an oxidation state: in a salt it's usually smaller, and in an alloy it also counts how the atoms share the space.", "Our own script averages the atoms' charges, and gives any maximum of the density on a bond between two like atoms of a non-metal or metalloid to those atoms.", "Electrons between the atoms, as in an electride, count as an atom's unless the density has a maximum there."], "values": {"mean_charges_e": {"Y": 1.63, "Ni": -0.46, "Zn": -0.11}, "charges_of_unlike_sites_e": {"Zn1": -0.06, "Zn2": -0.18, "Zn3": -0.15, "Zn4": -0.04}, "mean_basin_volumes_Å3": {"Y": 15.7, "Ni": 13.7, "Zn": 14.7}}, "structure": {"cell": {"a": 5.007, "b": 12.371, "c": 6.662, "beta": 111.98}, "sites": [["Y", "2a", 0, 0, 0], ["Ni", "2d", 0, 0.5, 0.5], ["Zn", "2c", 0, 0, 0.5], ["Zn", "4e", 0.25, 0.25, 0], ["Zn", "8j", 0.105, 0.3924, 0.2217], ["Zn", "8j", 0.1956, 0.1727, 0.3586]], "relaxed_in": "r²SCAN", "starting_structure": "a calculated one from the Alexandria database"}, "ground_state": {"method": "r²SCAN", "program": "our DFT code", "energy_above_hull_meV_per_atom": 21, "magnetic_order": "none"}, "run_times": {"this_property": ["Our DFT code, r²SCAN single point with Bader charges (13 atoms, 480 k-points): 24 s on 16 vCPUs (AMD EPYC)."]}}